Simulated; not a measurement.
{"formula": "MgCo2S4", "space_group": "Fd-3m", "property": "surface energy and band edges", "of": {"face": "(1 0 0)", "terminations": ["2 S, with 2 Co at 0.17 Å beneath it as cut", "Mg, with 2 S at 1.05 Å beneath it as cut"]}, "method": {"name": "r²SCAN on a slab", "program": "dft"}, "notes": ["The cut breaks 8.4 Co–S (2.28 Å) and 4.2 Mg–S (2.41 Å) bonds per nm², for the two new faces together.", "The slab's two sides differ, so its energy and stress are their means, and any pair of numbers is in the order of the terminations.", "The slab is bare and stoichiometric. A learned potential (PET-OMat) chose its cut.", "The remaining notes are on the crystal's structure and ground state.", "The gap in r²SCAN is typically 20 to 30% too narrow, by our tests."], "caution": "Some of these results are doubtful; see the notes after them.", "values": {"mean_surface_energy_J_per_m2": null, "ionisation_energy_eV": null, "electron_affinity_eV": null}, "structure": {"origin_choice": 2, "cell": {"a": 9.758}, "sites": [["Mg", "8a", 0.125, 0.125, 0.125], ["Co", "16d", 0.5, 0.5, 0.5], ["S", "32e", 0.2674, 0.2674, 0.2674]], "relaxed_in": "r²SCAN", "starting_structure": "a calculated one from the Materials Project", "slab": {"atoms": 70, "thickness_A": 24.4, "surface_cell": {"a": 6.9, "b": 6.9, "gamma": 90.0}}}, "ground_state": {"method": "r²SCAN", "program": "dft", "energy_above_hull_meV_per_atom": 71, "magnetic_order": "none"}, "notes_on_the_results": {"notes": ["As cut, the slab has an electric field inside, from a polar cut or from charge that passes between its sides, and it wasn't relaxed. Another termination of this face needn't have one. Such a field tilts a slab's levels, and makes its energy depend on its thickness. So its figures are unreliable, and none is given as a value."], "on_the_method": {"known_error": "None applies, since it gives no value."}}, "run_times": {"this_property": ["The learned potential PET-OMat, first guess at the structure, which DFT may not use (14 atoms): 7 s on 4 vCPUs (AMD EPYC).", "The learned potential PET-OMat, screening and relaxations of candidate slabs, 3 runs (at most 128 atoms): from 2.8 min (1 face) to 8.0 min (7 faces) on 16 vCPUs (AMD EPYC), summing to 14 min.", "r²SCAN single point, 20 runs: from 13 s (28 atoms, 105 k-points) to 9.0 min (140 atoms, 24 k-points, cell with vacuum) on 16 vCPUs, summing to 41 min.", "r²SCAN single point, 9 runs: from 12 s (14 atoms, 45 k-points) to 4.5 min (14 atoms, 912 k-points) on 4 vCPUs (Intel Xeon), summing to 13 min.", "r²SCAN relaxation in a fixed cell, 8 runs (cell with vacuum): from 28 s (42 atoms, 6 k-points, 5 steps) to 3.4 min (140 atoms, 8 k-points, 5 steps) on 16 vCPUs, summing to 12 min.", "r²SCAN single point with band energies, 2 runs (bands at 14 k-points, cell with vacuum): 97 s (84 atoms, 40 k-points) and 4.5 min (140 atoms, 15 k-points) on 16 vCPUs (AMD EPYC).", "r²SCAN single point with band energies, 2 runs (14 atoms, bands at 1 k-point): 6 s (3×3×3 k-mesh) and 8 s (4×4×4 k-mesh) on 4 vCPUs (Intel Xeon).", "HSE06 single point with band energies (14 atoms, 4×4×4 k-mesh, bands at 2 k-points): 21 s on 16 vCPUs (AMD EPYC).", "HSE06 single point, 3 runs (cell with vacuum): from 2.4 min (56 atoms, 6 k-points) to 12 min (84 atoms, 6 k-points) on 16 vCPUs, summing to 18 min.", "Together these used 25 vCPU-hours.", "These runs were for 6 cuts of its faces together."]}}